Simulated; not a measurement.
{"formula": "LuPo", "space_group": "Fm-3m", "property": "orbital make-up of the electronic states", "method": {"name": "r²SCAN+rVV10, with Löwdin's projections of the states", "program": "our DFT code", "known_error": "In our tests on 61 crystals, our DFT code and VASP agreed within 0.05 eV on a centre and 1 point on a share nine times in ten, but another choice of orbitals often changes a share by 10 to 60% of itself, and typically moves a centre by 0.1 eV, or by 0.3 for an early metal's d and 0.7 for a metal's p."}, "notes": ["Our DFT code projects the states on free atoms' orbitals, made orthogonal by Löwdin's method, and our own script averages over energy, so counts and shares are approximate.", "A shell's centre is the mean energy of the middle 80% of its filled states, over all its element's atoms, and its marks are the means around their 10% and 90% points. Its count includes its share of the bonds, so a formally empty shell has one too.", "Energies are from the Fermi level, and states are counted down to −12 eV, or −17 for Lu 5d and Po 6p. A shell may have gaps between its marks, so its centre is a mean and needn't be a level. Weight in a distant band can pull a mark far out, and the centre too.", "Densities of states are of both spins, and are converged to about 5%, except beside narrow peaks and in dips. Those at the Fermi level are averaged over about 0.1 eV, so beside a steep edge they take in its tail.", "The rest of the states lies in shells that aren't named, such as most elements' outer s, or in no orbital, as between the atoms. Most metals' empty p shells aren't projected on, so their neighbours' counts and shares take in part of that weight.", "The d shell of Lu is wide enough to take in part of the neighbours' states, so its weight in the filled states and at the Fermi level can be too high.", "r²SCAN puts Lu's filled 4f levels too high, so their centre is too shallow.", "These states are calculated without spin–orbit coupling, which would split Lu 4f and Po 6p.", "The remaining notes are on the crystal's structure and ground state.", "A real form can lie above another if it is made at high pressure or temperature. DFT can also misrank two forms, as r²SCAN puts rutile above anatase, and hcp Co above bcc.", "Nearly all the compounds of Po from which the hull is built are copies of like elements' compounds, so a missing competing phase is likelier than usual."], "caution": "The crystal's structure or ground state is in some doubt; see the notes after the results.", "structure": {"cell": {"a": 6.171}, "sites": [["Lu", "4a", 0, 0, 0], ["Po", "4b", 0.5, 0.5, 0.5]], "relaxed_in": "r²SCAN+rVV10", "starting_structure": "a measured one from the Crystallography Open Database"}, "values": {"filled_shells": {"Lu 5d": {"electrons_per_atom": 2.3, "centre_eV": -3.5, "lower_mark_eV": -10.9, "upper_mark_eV": -0.2}, "Lu 4f": {"electrons_per_atom": 14.0, "centre_eV": -6.82, "lower_mark_eV": -6.9, "upper_mark_eV": -6.8}, "Po 6p": {"electrons_per_atom": 4.4, "centre_eV": -4.87, "lower_mark_eV": -6.5, "upper_mark_eV": -3.6}}, "states_at_the_fermi_level_per_eV_per_atom": 0.67, "mean_states_per_eV_per_atom_in_ranges_from_the_fermi_level": {"−1.5 to 0 eV": 0.32, "−0.3 to 0 eV": 0.59, "0 to 0.3 eV": 0.7, "0 to 1.5 eV": 1.14}, "shares_at_the_fermi_level_percent": {"Lu 5d": 78, "Po 6p": 5, "the rest": 17}, "states_at_the_fermi_level_per_eV_per_atom_of_its_element": {"Lu 5d": 1.04, "Lu 4f": 0.001, "Po 6p": 0.067}}, "ground_state": {"method": "r²SCAN+rVV10", "program": "our DFT code", "energy_above_hull_meV_per_atom": 173, "magnetic_order": "none"}, "notes_on_the_results": {"notes": ["Within 1.5 eV of the Fermi level the density of states, per eV and atom and averaged over about 0.1 eV, is highest (1.64) at +1.20 eV. Within 1.5 eV of the Fermi level it is lowest (0.099) at the lower end of that range.", "The remaining notes are on the crystal's structure and ground state.", "Another structure of this formula, one built by analogy with a form of LuTe, in space group P-6m2, lies 114 meV per atom below the crystal."]}, "run_times": {"this_property": ["Our DFT code, r²SCAN+rVV10 single point with density of states (2 atoms, 10×10×10 k-mesh, 18×18×18 k-mesh for the density of states): 13 s on 4 vCPUs (AMD EPYC)."]}}